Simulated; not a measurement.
{"formula": "Sr2Rh4GaSb3", "space_group": "P-4m2", "property": "surface energy and work function", "of": {"face": "(0 0 1)", "terminations": ["Sr, with Rh at 1.30 Å beneath it as cut", "Sb, with 2 Rh at 1.44 Å beneath it as cut"]}, "method": {"name": "r²SCAN on a slab", "program": "dft", "known_error": "In our r²SCAN tests, work functions were 0.2 eV too low on average and up to 0.7 (37 faces of 16 crystals), and five elements' mean surface energies within 21% of measurement; compounds' are untested."}, "notes": ["The surface stress is rough: in our test on one face of a metal, it went from 0.8 to 1.9 N/m with the mesh and the thickness.", "The cut breaks 20.3 Sr–Rh (3.53 Å), 20.3 Sr–Sb (3.40 Å) and 5.1 Rh–Sb (2.61 Å) bonds per nm², for the two new faces together.", "The slab's two sides differ, so its energy and stress are their means, and any pair of numbers is in the order of the terminations.", "The slab is bare and stoichiometric. A learned potential (PET-OMat) chose its cut and starting positions, from which r²SCAN relaxed it, with its middle held. A reconstruction may have been missed, and no other thickness was tried.", "The values leave out spin–orbit coupling."], "structure": {"cell": {"a": 4.439, "c": 10.762}, "sites": [["Sr", "2g", 0, 0.5, 0.2555], ["Rh", "1a", 0, 0, 0], ["Rh", "1b", 0.5, 0.5, 0], ["Rh", "2g", 0, 0.5, 0.6237], ["Ga", "1c", 0.5, 0.5, 0.5], ["Sb", "1d", 0, 0, 0.5], ["Sb", "2g", 0, 0.5, 0.8665]], "relaxed_in": "r²SCAN", "starting_structure": "a calculated one from the Alexandria database", "slab": {"atoms": 10, "thickness_A": 10.8, "surface_cell": {"a": 4.44, "b": 4.44, "gamma": 90.0}}}, "values": {"mean_surface_energy_J_per_m2": 1.01, "work_function_eV": [2.09, 4.31], "mean_tensile_surface_stress_averaged_over_directions_N_per_m": 0.8, "outer_atoms_move_out_from_slab_middle_A": [{"Sr": -0.16}, {"Sb": -0.12}]}, "ground_state": {"method": "r²SCAN", "program": "dft", "energy_above_hull_meV_per_atom": 17, "magnetic_order": "none"}, "notes_on_the_results": {"notes": ["Another cut of this face gives 1.11 J/m², as the mean of its two sides."]}, "run_times": {"this_property": ["The learned potential PET-OMat, first guess at the structure, which DFT may not use (10 atoms): 10 s on 4 vCPUs (AMD EPYC).", "The learned potential PET-OMat, screening and relaxations of candidate slabs, 4 runs (at most 112 atoms): from 22 s (1 face) to 4.3 min (13 faces) on 16 vCPUs, summing to 6.0 min.", "r²SCAN relaxation in a fixed cell, 5 runs (cell with vacuum): from 23 s (10 atoms, 81 k-points, 4 steps) to 3.1 min (60 atoms, 20 k-points, 7 steps) on 16 vCPUs, summing to 6.0 min.", "r²SCAN single point, 9 runs: from 16 s (10 atoms, 1,170 k-points) to 5.2 min (60 atoms, 35 k-points, cell with vacuum) on 16 vCPUs, summing to 12 min.", "r²SCAN single point (10 atoms, 169 k-points, cell with vacuum): 39 s on 4 vCPUs (AMD EPYC).", "Together these used 6.3 vCPU-hours.", "These runs were for 5 cuts of its faces together."]}}